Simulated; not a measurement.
{"formula": "NaBr3", "space_group": "Pnma", "property": "refractive index and optical absorption", "method": {"name": "r²SCAN+rVV10 by independent particles, moved to HSE06's gap, without excitons, local fields, phonons or spin–orbit coupling", "program": "dft", "known_error": "In our tests on 54 crystals with direct gaps over 1.2 eV, it missed the refractive index measured below the gap by 3% on average, while Abbe numbers were about a quarter too high, and absorption near the edge was often only half the measured."}, "notes": ["Local fields, which are strong in a molecule or a molecular ion, would lower the index most along its bonds, and can halve the birefringence.", "The onsets share the error of HSE06's gap. In our tests on 150 semiconductors to which it gave 1 to 4 eV, HSE06 missed the measured gap by 0.3 eV on average, and was up to about 1 eV too narrow in ionic ones.", "Coordinates of k are in the reciprocal axes of the conventional cell.", "The remaining notes are on the crystal's structure and ground state.", "The gap of a halide in r²SCAN+rVV10 is typically 25 to 35% too narrow, by our tests."], "caution": "Some of these results are doubtful; see the notes after them.", "structure": {"cell": {"a": 8.82, "b": 5.718, "c": 9.945}, "sites": [["Na", "4c", 0.152, 0.25, 0.0495], ["Br", "4c", 0.1429, 0.25, 0.4456], ["Br", "4c", 0.3778, 0.25, 0.6161], ["Br", "4c", 0.4261, 0.25, 0.2136]], "relaxed_in": "r²SCAN+rVV10", "starting_structure": "a guess, made by putting other elements into another crystal's structure, and relaxing or resizing it with learned potentials"}, "values": {"refractive_index_at_long_wavelengths": 2.12, "electronic_permittivity": 4.5, "refractive_index_at_589_nm": 2.31, "refractive_index_at_589_nm_by_polarisation": {"along a": 2.72, "along b": 1.66, "along c": 2.42}, "birefringence_at_long_wavelengths": 0.805, "birefringence_at_589_nm": 1.058, "abbe_number": 7.0, "onset_of_direct_absorption_at_1_per_μm_eV": 3.38, "onset_above_band_gap_eV": 0.15, "onset_of_direct_absorption_at_10_per_μm_eV": 3.47, "direct_absorption_at_589_nm_per_μm": 0, "efficiency_of_an_ideal_solar_cell_0.5_μm_thick_by_direct_absorption_percent": 1.9}, "ground_state": {"method": "r²SCAN+rVV10", "program": "dft", "energy_above_hull_meV_per_atom": 57, "magnetic_order": "none"}, "notes_on_the_results": {"notes": ["Every transition is moved up by 0.85 eV, which makes the least direct gap 3.27 eV, as in HSE06. The band gap in HSE06 is 3.23 eV, and without phonons nothing is absorbed between the two.", "The transition across r²SCAN+rVV10's least direct gap, at a point near k = (0, 0, 0.33), is forbidden or nearly so: its Kane energy 2|p|²/m is under 0.01 eV. The first transition at that point whose mean Kane energy is 1 eV or more lies 0.28 eV higher.", "The polarisations' onsets lie close together: their spread, from where one reaches 1 per μm to where all do, is 0.06 eV.", "Up to 10 eV, the mean ε₂, smoothed by 0.1 eV, has peaks of 13 at 3.7 eV, 16 at 4.3 eV and 1.5 at 7.9 eV.", "Spin–orbit coupling, which is left out, narrows the band gap by 0.07 eV, and may move the onsets by as much."]}, "run_times": {"this_property": ["HSE06 single point with band energies (16 atoms, 24 k-points, bands at 6 k-points): 20 s on 32 vCPUs (Intel Xeon).", "r²SCAN+rVV10 single point with independent-particle optics (16 atoms, 54 k-points, 148 bands, k·p interpolation between the k-points): 44 s on 4 vCPUs (AMD EPYC).", "r²SCAN+rVV10 single point with independent-particle optics (16 atoms, 54 k-points, 1 k-point for the optics, 31 empty bands): 35 s on 4 vCPUs (AMD EPYC).", "Together these used 16 vCPU-minutes."]}}